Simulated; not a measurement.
{"formula": "MgCo4O8", "space_group": "R3m", "property": "orbital make-up of the electronic states", "method": {"name": "r²SCAN+U (U = 2.3 eV on Co), with Löwdin's projections of the states", "program": "our DFT code", "known_error": "In our tests on eleven compounds of Cr to Ni, VASP's U, which acts on other orbitals than our DFT code's, gave the d states 1 to 9 points more of the valence edge, in one made the lowest empty state another band's, and moved the d states' centre up by up to 0.4 eV and the anion's p down by up to 0.6 in the five where those were compared, while another choice of orbitals often changes a share by 10 to 60% of itself."}, "notes": ["Our DFT code projects the states on free atoms' orbitals, made orthogonal by Löwdin's method, and our own script averages over energy, so counts and shares are approximate.", "A shell's centre is the mean energy of the middle 80% of its filled states, over all its element's atoms, and its marks are the means around their 10% and 90% points. Its count includes its share of the bonds, so a formally empty shell has one too.", "What a shell has below the lowest energy that is counted, as in the 2s bands of N, O and F, is left out, so its count can be short.", "Energies are from the valence-band top, and states are counted down to −12 eV. A shell may have gaps between its marks, so its centre is a mean and needn't be a level. Weight in a distant band can pull a mark far out, and the centre too.", "The U lowers the filled states of the shell that it acts on and raises the empty ones, so these figures depend on its size.", "The shares of the highest filled and the lowest empty state are means over any states that are degenerate with them. Those within 0.3 eV can differ, since a flatter band nearby can outweigh that state.", "The rest of the states lies in shells that aren't named, such as most elements' outer s, or in no orbital, as between the atoms. Most metals' empty p shells aren't projected on, so their neighbours' counts and shares take in part of that weight.", "The remaining notes are on the crystal's structure and ground state.", "In our tests on oxides, the gap in r²SCAN with a U missed measured ones by 0.5 eV on average, and was about as often too wide as too narrow.", "r²SCAN+U can choose the wrong magnetic order, or give one to a crystal that really has none."], "caution": "The crystal's structure or ground state is in some doubt; see the notes after the results.", "values": {"filled_shells": {"Co 3d": {"electrons_per_atom": 7.0, "centre_eV": -3.2, "lower_mark_eV": -5.8, "upper_mark_eV": -0.8}, "O 2p": {"electrons_per_atom": 5.0, "centre_eV": -3.17, "lower_mark_eV": -5.8, "upper_mark_eV": -0.8}}, "shares_within_0.3_eV_of_the_valence_band_top_percent": {"Co 3d": 50, "O 2p": 49, "the rest": 1}, "shares_within_0.3_eV_of_the_conduction_band_bottom_percent": {"Co 3d": 78, "O 2p": 20, "the rest": 2}, "shares_of_the_highest_filled_state_percent": {"Co 3d": 62, "O 2p": 37, "the rest": 1}, "shares_of_the_lowest_empty_state_percent": {"Co 3d": 86, "O 2p": 13, "the rest": 1}}, "structure": {"cell": {"a": 5.654, "c": 14.442}, "sites": [["Mg", "3a", 0, 0, 0], ["Co", "3a", 0, 0, 0.3773], ["Co", "9b", 0.1633, 0.8367, 0.8347], ["O", "3a", 0, 0, 0.2394], ["O", "3a", 0, 0, 0.7655], ["O", "9b", 0.1514, 0.8486, 0.0953], ["O", "9b", 0.1826, 0.8174, 0.568]], "relaxed_in": "r²SCAN+U (U = 2.3 eV on Co)", "starting_structure": "a calculated one from the Materials Project"}, "ground_state": {"method": "r²SCAN+U", "program": "our DFT code", "energy_above_hull_meV_per_atom": 132, "magnetic_order": "antiferromagnetic"}, "notes_on_the_results": {"notes": ["The remaining notes are on the crystal's structure and ground state.", "Another structure of this formula, one from the Materials Project in space group C2, lies 38 meV per atom below the crystal.", "The electrons with a U may settle in several states, and this is the lowest that a search found in this cell."]}, "run_times": {"this_property": ["Our DFT code, r²SCAN+U single point with density of states (26 atoms, 5×5×5 k-mesh, 12×12×12 k-mesh for the density of states, spin-polarised): 5.2 min on 16 vCPUs (Intel Xeon)."]}}